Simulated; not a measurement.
{"formula": "Mn2GaAl", "space_group": "Pmmm", "property": "magnetocrystalline anisotropy and orbital moments", "method": {"name": "r²SCAN with spin–orbit coupling, in the projected form, by second variation, summed by tetrahedra", "program": "dft", "known_error": "On 20 ferromagnetic metals in our tests, given their measured structures and orders, it had the measured easy direction for 16 and the anisotropy constant within a factor of two for 10, but another order can reverse its sign. r²SCAN has no unique form for spins that can tilt. On 60 random magnets with small cells, in the DFT code but with smearing, older PAW data and coarser k-meshes, the spin–orbit part in its multicollinear form, which we trust less, differed from the projected form's by a median of 21%, and had the other sign for 6. In the projected form, second variation came within 10% of self-consistent runs for 56 of the 58 of those that had both."}, "notes": ["An element's sites are numbered as they come in the structure.", "The remaining notes are on the crystal's structure and ground state.", "r²SCAN can give a metal moments that are too large, or that the real one lacks, and can choose the wrong order.", "r²SCAN's large moments on Mn made several metals' volumes over 5% too large in our tests."], "structure": {"cell": {"a": 2.784, "b": 3.63, "c": 5.54}, "sites": [["Mn", "2q", 0, 0, 0.2501], ["Ga", "1f", 0.5, 0.5, 0], ["Al", "1h", 0.5, 0.5, 0.5]], "relaxed_in": "r²SCAN", "starting_structure": "a calculated one from the Alexandria database"}, "values": {"anisotropy_constant_MJ_per_m3": 0.051, "anisotropy_energy_meV_per_magnetic_atom": 0.0088, "easy_axis": "a", "hard_axis": "b", "direction_is_clear_of_the_k_point_error": true, "orbital_moments_μB": {"spins along a": {"Mn": 0.011}, "spins along c": {"Mn": 0.011}}}, "ground_state": {"method": "r²SCAN", "program": "dft", "energy_above_hull_meV_per_atom": 0, "magnetic_order": "antiferromagnetic"}, "notes_on_the_results": {"notes": ["In the calculated order, spins are parallel out to 2.78 Å, and opposed in all of the Mn–Mn pairs at 3.63 Å and in none at 3.93 Å. The real crystal's pattern can be another.", "Spin–orbit coupling is added to the collinear state by second variation. In r²SCAN the spin moments within atomic spheres are Mn ±3.31 μB.", "The easiest direction is a. Spins along c cost 0.0088 meV per magnetic atom more, and along b, the hardest, 0.0798. The barrier between the first two is K = 0.051 MJ/m³, to within about 0.012 from the k-points and how they are summed.", "In meV per magnetic atom, the energy along c less that along a is made of +0.0108 from spin–orbit coupling in second variation with smearing, −0.0006 from removing the smearing and −0.0014 from the dipolar fields between the atoms (without a sample's shape). Half the change in each element's spin–orbit energy is Mn +0.0035, Ga +0.0079, Al −0.0008. That splits what two elements cause together equally between them, and would add up to the first part if second order were exact.", "Orbital moments are means over a site's atoms, projected on orthogonalised (Löwdin) atomic orbitals, in second variation, and positive where parallel to the atom's spin.", "The dipolar part is summed over the spin density of the run without spin–orbit coupling. It leaves out each atom's field on itself, taking an atom to be all the points that lie nearest to it.", "In its projected form, r²SCAN sees the spin density only along the direction that is being tested, so a tilt of the spins away from that direction has no exchange field.", "The finest k-mesh has 3,640 points. The directions' energies are summed on it by tetrahedra, which have no smearing but converge more slowly with the k-mesh. The density, the spin and orbital moments and the elements' shares have a Gaussian smearing of 0.1 eV. The PAW data and the cutoff, of 528 eV, are the defaults of the DFT code.", "The anisotropy is for 0 K, and includes the dipolar energy. We haven't tested the orbital moments against measurements. The anisotropy belongs to the distorted crystal, and can be quite different in space group P4/mmm, with which the relaxation began.", "The remaining notes are on the crystal's structure and ground state.", "The crystal's relaxation began in space group P4/mmm with 4 atoms in the primitive cell, and didn't keep that symmetry."]}, "run_times": {"this_property": ["r²SCAN single point (8 atoms, 455 k-points, spin-polarised): 9 s on 4 vCPUs (Intel Xeon).", "NumPy and SciPy, dipolar sum over the spin density: 2 s on 4 vCPUs (Intel Xeon).", "r²SCAN single point with force-theorem magnetic anisotropy, continued from the converged state (8 atoms, 455 k-points, 3,640-point k-mesh for the non-self-consistent bands, spin-polarised): 3.3 min on 4 vCPUs (Intel Xeon).", "Together these used 14 vCPU-minutes."]}}